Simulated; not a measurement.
{"material": "amorphous SiO₂/largely crystalline HfO₂ with an oxide layer of Sr, at 3.6×10¹⁴ cations/cm²", "family": "thinner and thicker dipole layers between amorphous silica and largely crystalline hafnia", "design": {"dopant": "Sr", "codopant": null, "share": 50, "cations": 4}, "added_cations_1e14_per_cm2": {"Sr": 3.63}, "method": "Learned potentials made this structure. NEP89 quenched the two films, and PET-MAD relaxed them, and then, with every mass set to 25 u, melted the middle of the stack at 5000 K, held it at 3200 K for 4.5 ps, cooled it to 1400 K in 9 ps and then to 100 K, and relaxed it. r²SCAN at 500 eV (PAW, Γ point, dipole correction) then relaxed it for up to 12 steps, towards 0.12 eV/Å. Atoms tagged 0 stayed where the potentials put them, and those tagged 2 moved as one body. The undoped stacks' and crystalline oxides' values were calculated beforehand in the DFT code, with the same PAW files. A threshold shift is the vacuum step of a blank, which is the same stack with a layer of HfO₂, less this stack's. The blank's layer has as many cations as this one. What HSE06 adds to the blank is taken from a blank with eight. No cell was tested for whether bonds still join the silica to the hafnia.", "check_against_measurements": "At this dose the method failed its check. With La, Al and Y, mean shifts from the blank were 0.165 V off, where predicting no shift gives 0.166, though the three came out in the measured order. From the stack with no layer, which wasn't the check's zero, they were 0.05 V off. The measured values were interpolated or scaled from other doses, and the other elements and quantities are unchecked at this one. Measured with Sr alone, in other stacks: the most negative of five caps of unknown dose (Kirsch et al., Applied Physics Letters, 2008), whose shifts were 0.25 to 0.6 V in size (Sivasubramani et al., VLSI Symposium 2007).", "limits": "There is no silicon channel, gate metal or fixed charge, and the layer was put at the interface by hand. The potentials have no explicit long-range electrostatics. PET-MAD's energies favour large dipoles more than r²SCAN's do, so it probably exaggerates differences between layers. The slab's free faces can set its gap. The melt's height is fixed by an assumed volume for each oxide, which the added thickness mostly repeats.", "note": "This is one small glass. Its step scatters from glass to glass by 0.6 to 1.2 V, depending on the layer, so only the mean of many is a prediction. A state's shares are as the DFT code divides it among the atoms, and another division would give other shares.", "zero_of_the_shifts": "The blank only adds HfO₂ to HfO₂, which should shift nothing, yet its vacuum step lies 0.21 ± 0.05 V from that of the stack with no layer, for an unknown cause. So the zero of these shifts is unsure by about that much, and those from the blank were mostly more negative than the measured ones.", "threshold_shift_of_all_cells_V": {"mean": -0.639, "standard_error": 0.076, "cells": 128, "mean_from_the_stack_with_no_layer": -0.425}, "r2SCAN": {"vacuum_step_hafnia_less_silica_eV": -0.712, "slab_gap_eV": 4.164, "highest_filled_state_shares": {"Si": 0.02, "O": 0.94, "Hf": 0.02, "Sr": 0.01}, "lowest_empty_state_shares": {"Si": 0.16, "O": 0.65, "Hf": 0.1, "Sr": 0.09}, "threshold_shift_V": -1.452, "largest_force_left_eV_per_angstrom": 0.111, "dopants": {"Sr": {"effective_coordination_number": 4.77, "oxygen_bond_angstrom": 2.521, "share_of_its_oxygens_on_Si": 0.5, "share_of_its_oxygens_on_Hf": 0.56}}, "Si_O_Si_bridges": 46, "oxygens_on_one_Si": 4, "O_O_bonds": 0}, "structure_from_the_learned_potentials": {"cell_angstrom": [10.5, 10.5, 28.0], "elements": "Si Si O O Si O Si O O O O O Si O O O Si O O O O Si O O Si O O O O O Si O O O O O O Si O O Si O O O Si O O O O O O Si O Si O O O Si O Si Si O Si Si Si Si Si O Si O Si O O O O Hf O Hf O O Hf O O Hf Hf Hf O Hf Hf O Hf O O O O O O O O Hf Hf O O O Hf Hf O Hf O O O O O Hf O O Hf Hf O O O Hf O O O O O Hf O O O Hf Hf O O O O Hf Hf Hf O O O O O O Sr O Sr Sr Sr O", "tags": "11101100101010010100111100111001100011101110011100100000011110100000011022212222111112112111122221212221221222112112221111211121112221221121212111111111", "positions_angstrom": [[1.546, 8.118, 11.964], [10.252, 5.848, 10.774], [9.708, 7.28, 10.127], [8.092, 8.083, 7.859], [0.263, 3.135, 9.185], [0.4, 9.037, 12.67], [3.524, 4.917, 7.885], [3.116, 3.634, 6.94], [2.095, 8.896, 10.583], [4.098, 6.416, 5.393], [4.229, 3.26, 11.498], [0.769, 2.7, 5.964], [10.214, 10.213, 13.568], [2.774, 8.664, 6.363], [2.64, 6.227, 7.526], [7.71, 1.521, 9.757], [5.498, 5.743, 6.025], [0.409, 4.718, 9.745], [1.29, 6.825, 5.437], [4.812, 10.078, 5.957], [4.638, 8.568, 10.356], [4.667, 4.678, 10.742], [0.915, 6.533, 11.718], [3.642, 0.542, 10.886], [6.309, 0.128, 6.151], [5.06, 5.32, 7.532], [8.377, 7.471, 12.967], [4.596, 6.113, 11.575], [3.622, 4.714, 9.494], [6.863, 2.955, 7.594], [2.055, 2.389, 6.92], [5.179, 2.006, 9.383], [6.035, 8.482, 12.604], [10.346, 6.828, 7.778], [1.585, 2.335, 8.478], [8.13, 5.674, 8.872], [0.103, 1.05, 12.732], [7.542, 1.039, 11.283], [6.002, 1.322, 11.812], [6.619, 6.899, 5.969], [10.044, 2.453, 12.155], [10.369, 2.367, 10.538], [6.784, 7.007, 10.61], [3.594, 10.123, 8.392], [2.75, 7.057, 6.132], [8.791, 5.208, 11.3], [6.275, 4.47, 10.441], [7.835, 9.947, 11.404], [6.418, 1.572, 5.392], [9.166, 7.465, 5.537], [8.386, 2.081, 12.233], [3.431, 10.082, 6.786], [10.021, 4.987, 6.027], [7.791, 7.989, 6.252], [2.642, 0.963, 6.422], [6.151, 4.342, 5.418], [6.517, 0.387, 7.736], [5.448, 7.571, 11.358], [2.7, 7.834, 13.034], [3.454, 9.642, 10.002], [4.702, 1.78, 10.917], [9.66, 3.036, 7.947], [7.477, 5.559, 10.354], [9.029, 7.041, 8.698], [10.364, 6.546, 6.167], [6.956, 3.012, 5.961], [6.589, 1.735, 8.622], [8.534, 3.008, 5.565], [9.867, 3.431, 6.372], [0.001, 3.753, 12.954], [7.722, 8.859, 12.684], [7.341, 9.453, 5.699], [5.97, 7.334, 22.602], [8.362, 9.083, 20.595], [3.162, 0.334, 22.55], [5.598, 3.796, 16.988], [5.641, 2.084, 20.791], [9.779, 0.33, 21.08], [5.969, 0.334, 22.602], [3.112, 9.085, 20.593], [0.375, 7.313, 16.896], [1.684, 0.271, 18.621], [1.765, 3.808, 18.838], [2.928, 2.067, 18.459], [0.455, 3.791, 17.352], [7.113, 9.083, 22.18], [1.815, 7.211, 18.445], [8.299, 2.214, 18.435], [4.528, 7.334, 21.075], [1.639, 9.088, 16.744], [2.842, 9.01, 18.428], [4.3, 2.186, 16.945], [9.617, 9.009, 16.975], [5.641, 5.583, 20.79], [3.112, 2.085, 20.593], [0.72, 0.331, 22.606], [3.112, 5.587, 20.593], [7.085, 3.954, 18.353], [8.41, 3.835, 22.554], [8.234, 5.671, 18.399], [1.865, 5.581, 22.18], [5.969, 3.835, 22.604], [0.39, 9.082, 20.792], [4.236, 8.894, 16.891], [7.115, 5.583, 22.18], [1.865, 2.082, 22.18], [1.561, 2.088, 16.878], [7.114, 2.083, 22.181], [0.72, 3.832, 22.608], [3.16, 3.834, 22.548], [6.858, 1.59, 17.215], [7.016, 7.309, 18.985], [8.362, 2.085, 20.596], [5.679, 7.419, 17.484], [4.578, 5.619, 17.015], [3.162, 7.334, 22.551], [9.777, 7.332, 21.08], [4.529, 3.835, 21.076], [4.25, 0.302, 18.853], [9.564, 3.835, 18.952], [0.276, 6.924, 15.02], [3.011, 5.498, 18.4], [0.39, 5.582, 20.794], [7.185, 6.316, 16.702], [4.272, 7.326, 18.98], [9.58, 7.285, 18.881], [0.389, 2.082, 20.795], [5.33, 0.287, 16.987], [4.277, 3.813, 18.936], [8.558, 9.956, 13.75], [0.721, 7.332, 22.605], [1.866, 9.08, 22.179], [9.778, 3.831, 21.081], [1.787, 5.221, 16.684], [8.411, 7.334, 22.555], [8.411, 0.332, 22.553], [9.677, 5.443, 16.955], [8.34, 8.93, 18.51], [4.529, 0.335, 21.077], [0.338, 0.298, 17.029], [5.64, 9.085, 20.79], [9.266, 0.34, 18.836], [8.362, 5.586, 20.595], [6.73, 9.295, 17.379], [6.527, 3.804, 15.303], [5.176, 0.292, 15.072], [7.108, 1.658, 14.52], [9.572, 2.161, 16.895], [8.473, 5.787, 14.616], [1.741, 5.52, 13.921], [3.047, 9.555, 14.677], [0.405, 0.007, 14.993]]}, "structure_after_r2SCAN": {"cell_angstrom": [10.5, 10.5, 28.0], "elements": "Si Si O O Si O Si O O O O O Si O O O Si O O O O Si O O Si O O O O O Si O O O O O O Si O O Si O O O Si O O O O O O Si O Si O O O Si O Si Si O Si Si Si Si Si O Si O Si O O O O Hf O Hf O O Hf O O Hf Hf Hf O Hf Hf O Hf O O O O O O O O Hf Hf O O O Hf Hf O Hf O O O O O Hf O O Hf Hf O O O Hf O O O O O Hf O O O Hf Hf O O O O Hf Hf Hf O O O O O O Sr O Sr Sr Sr O", "tags": "11101100101010010100111100111001100011101110011100100000011110100000011022212222111112112111122221212221221222112112221111211121112221221121212111111111", "positions_angstrom": [[1.602, 7.944, 11.796], [10.246, 5.77, 10.715], [9.71, 7.232, 10.131], [8.092, 8.083, 7.859], [0.259, 3.082, 9.173], [0.41, 8.835, 12.428], [3.524, 4.917, 7.885], [3.116, 3.634, 6.94], [2.116, 8.768, 10.428], [4.098, 6.416, 5.393], [4.226, 3.176, 11.476], [0.769, 2.7, 5.964], [10.296, 9.97, 13.4], [2.774, 8.664, 6.363], [2.64, 6.227, 7.526], [7.721, 1.467, 9.729], [5.498, 5.743, 6.025], [0.401, 4.653, 9.693], [1.29, 6.825, 5.437], [4.812, 10.078, 5.957], [4.664, 8.509, 10.323], [4.684, 4.587, 10.718], [0.989, 6.367, 11.592], [3.634, 0.459, 10.875], [6.309, 0.128, 6.151], [5.06, 5.32, 7.532], [8.393, 7.282, 12.812], [4.607, 6.008, 11.562], [3.626, 4.663, 9.482], [6.863, 2.955, 7.594], [2.055, 2.389, 6.92], [5.17, 1.971, 9.368], [6.052, 8.344, 12.584], [10.346, 6.828, 7.778], [1.585, 2.335, 8.478], [8.13, 5.674, 8.872], [0.155, 0.873, 12.657], [7.539, 0.902, 11.224], [6.007, 1.206, 11.751], [6.619, 6.899, 5.969], [10.061, 2.274, 12.114], [10.39, 2.274, 10.506], [6.751, 6.926, 10.561], [3.594, 10.123, 8.392], [2.75, 7.057, 6.132], [8.799, 5.109, 11.254], [6.288, 4.381, 10.41], [7.802, 9.806, 11.328], [6.418, 1.572, 5.392], [9.166, 7.465, 5.537], [8.42, 1.892, 12.188], [3.431, 10.082, 6.786], [10.021, 4.987, 6.027], [7.791, 7.989, 6.252], [2.642, 0.963, 6.422], [6.151, 4.342, 5.418], [6.517, 0.387, 7.736], [5.428, 7.481, 11.335], [2.796, 7.693, 12.816], [3.47, 9.571, 9.963], [4.7, 1.694, 10.897], [9.66, 3.036, 7.947], [7.472, 5.494, 10.335], [9.029, 7.041, 8.698], [10.364, 6.546, 6.167], [6.956, 3.012, 5.961], [6.589, 1.735, 8.622], [8.534, 3.008, 5.565], [9.867, 3.431, 6.372], [-0.02, 3.567, 12.945], [7.74, 8.679, 12.595], [7.341, 9.453, 5.699], [6.086, 6.779, 22.285], [8.479, 8.528, 20.278], [3.279, -0.222, 22.233], [5.666, 3.229, 16.743], [5.758, 1.529, 20.474], [9.896, -0.225, 20.763], [6.086, -0.221, 22.286], [3.229, 8.529, 20.276], [0.48, 6.825, 16.619], [1.793, -0.263, 18.373], [1.874, 3.293, 18.504], [3.016, 1.525, 18.168], [0.573, 3.27, 17.007], [7.23, 8.528, 21.863], [1.935, 6.664, 18.129], [8.417, 1.71, 18.143], [4.644, 6.778, 20.759], [1.733, 8.588, 16.492], [2.973, 8.471, 18.136], [4.354, 1.621, 16.643], [9.707, 8.486, 16.662], [5.758, 5.028, 20.473], [3.228, 1.53, 20.276], [0.837, -0.225, 22.289], [3.228, 5.032, 20.276], [7.21, 3.445, 18.046], [8.527, 3.279, 22.237], [8.354, 5.142, 18.06], [1.982, 5.026, 21.864], [6.086, 3.28, 22.287], [0.507, 8.527, 20.476], [4.344, 8.38, 16.573], [7.231, 5.028, 21.864], [1.982, 1.526, 21.864], [1.643, 1.532, 16.609], [7.231, 1.527, 21.864], [0.836, 3.276, 22.292], [3.277, 3.278, 22.232], [6.924, 1.105, 16.981], [7.125, 6.753, 18.672], [8.478, 1.529, 20.279], [5.804, 6.891, 17.155], [4.712, 5.084, 16.733], [3.278, 6.779, 22.235], [9.894, 6.776, 20.764], [4.645, 3.279, 20.759], [4.36, -0.248, 18.56], [9.694, 3.302, 18.624], [0.403, 6.502, 14.73], [3.127, 4.967, 18.081], [0.506, 5.026, 20.477], [7.349, 5.856, 16.369], [4.391, 6.796, 18.658], [9.702, 6.749, 18.555], [0.506, 1.527, 20.479], [5.452, -0.25, 16.716], [4.387, 3.262, 18.625], [8.653, 9.728, 13.626], [0.838, 6.776, 22.288], [1.983, 8.525, 21.863], [9.894, 3.276, 20.764], [1.934, 4.679, 16.337], [8.528, 6.779, 22.238], [8.528, -0.223, 22.236], [9.81, 4.922, 16.62], [8.445, 8.383, 18.204], [4.646, -0.22, 20.761], [0.421, -0.221, 16.827], [5.757, 8.529, 20.473], [9.388, -0.195, 18.516], [8.478, 5.03, 20.279], [6.844, 8.776, 17.1], [6.542, 3.349, 15.053], [5.362, -0.161, 14.813], [7.295, 1.259, 14.432], [9.638, 1.642, 16.565], [8.659, 5.388, 14.254], [1.946, 5.184, 13.706], [3.135, 9.316, 14.485], [0.571, -0.399, 14.788]]}, "run_times": ["melt and quench of 2 cells with the learned potential PET-MAD, 64 runs (152 atoms): 2,214 to 6,472 s each on 4 vCPUs (AMD EPYC, Intel Xeon).", "r²SCAN relaxation, 128 runs (152 atoms): 79 to 532 s each on 16 vCPUs (AMD EPYC, Intel Xeon).", "HSE06 single point, 4 runs (152 atoms): 392 to 471 s each on 16 vCPUs (AMD EPYC)."]}